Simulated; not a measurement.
{"formula": "Ni3Rh3Ga", "space_group": "R-3", "property": "electric field gradients and quadrupole couplings", "method": {"name": "r²SCAN", "program": "our DFT code", "known_error": "In our tests on 74 crystals, none a known magnet or with a U, 83 quadrupole couplings lay typically 10% from the measured ones, but small ones can be far off, and in four salts with nearly degenerate d orbitals Fe's Mössbauer splittings were mostly 1.6 to 3 times too large."}, "notes": ["The gradients are for atoms at rest. Vzz is the tensor's principal value of largest size. A coupling is the size of eQVzz/h, for the isotope's tabulated quadrupole moment Q (Stone, IAEA, INDC(NDS)-0833, 2021).", "The gradient at Ni is less sure than the known error says. In our repeats of gradients over 0.3 × 10²¹ V/m² that passed our other checks, our DFT code's and VASP's sizes differed by over a quarter at 17 of 48 sites of Ni and 12 of 44 of Ir, against 4% of all others.", "The gradients are those of the magnetic state, whose order, uneven filling of the orbitals or slight distortion can give a site a gradient or an asymmetry that the structure's symmetry forbids. Where it makes a site's atoms differ, the largest is given. An NQR line leaves out the hyperfine field of that order, which would split it.", "The remaining notes are on the crystal's structure and ground state.", "r²SCAN can give a metal moments that are too large, or that the real one lacks, and can choose the wrong order."], "caution": "Some of these results are doubtful; see the notes after them.", "structure": {"cell": {"a": 6.871, "c": 12.868}, "sites": [["Ni", "18f", 0.0418, 0.2285, 0.4194], ["Rh", "18f", 0.0466, 0.2483, 0.918], ["Ga", "6c", 0, 0, 0.2516]], "relaxed_in": "r²SCAN", "starting_structure": "a calculated one from the Alexandria database"}, "values": {"sites": {"Ni": {"Vzz_1e21_V_per_m2": 1.71, "asymmetry": 0.99, "isotope": "61Ni", "quadrupole_coupling_size_MHz": 6.7, "highest_NQR_line_MHz": 3.85}, "Rh": {"Vzz_1e21_V_per_m2": 2.34, "asymmetry": 0.05}, "Ga": {"Vzz_1e21_V_per_m2": 2.15, "asymmetry": 0.0, "Vzz_axis": "along c", "isotope": "69Ga", "quadrupole_coupling_size_MHz": 8.87, "highest_NQR_line_MHz": 4.44}}}, "ground_state": {"method": "r²SCAN", "program": "our DFT code", "energy_above_hull_meV_per_atom": 95, "magnetic_order": "ferromagnetic"}, "notes_on_the_results": {"notes": ["By Löwdin's projections, Ga's p orbital along the axis of Vzz holds 0.85 electrons, and the two across it 0.87 each on average. These counts move charge from anions to cations, so they compare only between sites with like neighbours, and to about 0.03 electron. In our tests an imbalance of under 0.2 electron followed the gradient poorly.", "At Ni and Rh, a coarser mesh of k-points may change the gradient by up to a quarter, or by 0.04 × 10²¹ V/m² where it is small.", "Where the asymmetry is near 1, Vzz's sign and axis say little."]}, "run_times": {"this_property": ["Our DFT code, r²SCAN single point with electric field gradients, 2 runs (14 atoms, spin-polarised): 92 s (588 k-points) and 2.7 min (11×11×11 k-mesh) on 16 vCPUs (Intel Xeon).", "Our DFT code, r²SCAN single point (14 atoms, 588 k-points, spin-polarised): 2.2 min on 16 vCPUs (Intel Xeon).", "Together these used 1.7 vCPU-hours."]}}